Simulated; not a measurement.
{"film": "amorphous La₂O₃", "guest": "Ba", "method": "Plane-wave PAW DFT in our DFT code, at Γ, in fixed periodic cells with one added atom of the guest. Many starts were proposed by a learned potential, and r²SCAN found every structure here, with a cutoff of 330 eV, coarse grids and a held total spin. Energies are single points at those structures, with a free spin and the program's search for lower electronic states, in r²SCAN, r²SCAN+rVV10 and PBEsol at 570 eV, and in HSE06 and DD-PBE0 at 510 eV. (The cutoffs are smooth, and the program's warnings quote their upper ends, 10% higher.) Another method may prefer another site, spin or path than r²SCAN's. DD-PBE0 is PBE0 with 1/ε∞ of exact exchange, here 0.24. A full shell with a wide gap was tested for a magnetic state only in r²SCAN. There is no spin–orbit coupling, and no thermal or zero-point term. A cell's highest filled and lowest empty Kohn–Sham levels are given where they lie at the guest, shifted for its images, which can put them outside the gap.", "cells": "The film is modelled by 6 periodic cells, with no surface, which were chosen from 9 for a low energy and a wide gap. First the learned potential PET-MAD-S 1.6 quenched them from the melt at a median rate of about 400 K/ps, with springs to keep hot anions from pairing. r²SCAN, in an earlier build of our DFT code, then aged each by keeping whichever of over 100 local disturbances lowered it, and r²SCAN+rVV10 relaxed it to zero stress. This record uses 2 of them. Cell 2 is left out, as its film partly crystallised during the searches.", "check_against_measurements": "We found no measured energy of solution or charge level to check these against. Ten ions' bonds in silica, two silicate glasses and As₂Se₃ were a mean of 3.7% from those in X-ray absorption, and mostly too long, which missed our mark of 3%. The measured ions have compensating charges nearby, which these lack, and six are in a glass of another composition.", "known_errors": "Cells scatter by a median 0.14 eV, and in 10 trials another seed's first search moved the stablest energy by a mean of 0.15 eV (each about 6% of a typical one), and at worst by 0.65 eV. In cells four times as large, 9 energies at charge +1 moved by a mean of 0.02 eV (about 1%), 16 at +2 by 0.10 eV (2%), and 10 at higher charges by 0.25 eV (5%), and at worst by 0.53 eV. About a tenth of charged sites have a potential that is centred away from the guest, and can be further off. VASP's r²SCAN, at the same structures, differed from 21 energies of solution by a mean of 0.04 eV (1.5%). A search twice as hard found a site over 0.1 eV lower for 16 of 81 charges, and ended that much higher for 3. Real films have rarer and deeper sites, and other defects, than a few small cells do, and their density may differ.", "film_alone": {"atoms_in_a_cell": {"La": 42, "O": 63}, "density_g_per_cm3": 6.2, "r²SCAN_permittivity_at_Γ_as_a_median_of_three_cells": {"static": 26.45, "optical": 4.24}, "gap_at_Γ_eV": {"r²SCAN": 3.77, "r²SCAN+rVV10": 3.68, "PBEsol": 3.3, "HSE06": 4.79, "DD-PBE0": 5.44}}, "definitions": "An energy of solution is that of moving one atom from its own crystal (bcc Ba, relaxed in each semilocal method on a dense mesh), or from the vacuum, to the lowest site found in a cell. Any electrons go to or from the middle of that method's gap. A real contact sets another Fermi level, and each eV higher adds the charge × 1 eV, so a negative energy needn't mean that the metal dissolves. A charge is the whole cell's, and needn't be the guest's oxidation state. Its images are corrected by Kumagai and Oba's scheme. Charges from 0 to +2 were tried. A learned potential relaxed over 100 starts in a cell, in its voids and its bonds, and at each charge r²SCAN relaxed the lowest few and some others. In cell 1 r²SCAN also started from low sites found there for Ca. In cell 3 r²SCAN also started from low sites found there for Ca. The guest replaces no atom, so a slow reaction with the film could end lower. A charge has values only if r²SCAN leaves no loose electron, hole or spin in the film in at least half of the cells, though the film's own bonds may take up or give a pair of electrons. A level under 0 or over the gap lies in a band. Two of the film's atoms count as bonded up to 0.33 Å over their covalent radii's sum, unless both are Si, Ge, B or P and they share two or more N, O or C neighbours. A bond is listed as broken or made only if their distance also changes by over 0.5 Å, and a metal's contacts with metals, Si or Ge aren't listed.", "stablest_charge_at_mid-gap": {"r²SCAN": "+2", "r²SCAN+rVV10": "+2", "PBEsol": "+2", "HSE06": "+2", "DD-PBE0": "+2"}, "its_mean_energy_of_solution_eV": {"from_its_crystal": {"r²SCAN": -2.32, "r²SCAN+rVV10": -2.76, "PBEsol": -2.44}, "from_the_free_atom": {"r²SCAN": -4.33, "r²SCAN+rVV10": -4.96, "PBEsol": -4.55, "HSE06": -4.2, "DD-PBE0": -4.24}}, "references'_moments_μB": {"an_atom_of_its_crystal": {"r²SCAN": 0.0, "r²SCAN+rVV10": 0.1, "PBEsol": 0.0}}, "mean_charge_levels_over_the_valence_edge_eV": {"r²SCAN": {"+2/0": 3.15}, "r²SCAN+rVV10": {"+2/0": 3.09}, "PBEsol": {"+2/0": 2.73}, "HSE06": {"+2/0": 3.86}, "DD-PBE0": {"+2/0": 4.19}}, "methods_agree_on": {"the_stablest_charge": true, "the_sign_from_its_crystal": true, "the_sign_from_the_free_atom": true}, "by_charge": {"0": {"mean_from_its_crystal_eV": {"r²SCAN": 0.2, "r²SCAN+rVV10": -0.26, "PBEsol": -0.27}, "mean_from_the_free_atom_eV": {"r²SCAN": -1.81, "r²SCAN+rVV10": -2.46, "PBEsol": -2.39, "HSE06": -1.27, "DD-PBE0": -1.29}, "r²SCAN_lowest_sites": {"cell 1": {"from_its_crystal_eV": 0.31, "film's_bonds_changed": {"broken": {"La–O": 19}, "made": {"La–O": 25}}, "neighbours_Å": "O 2.57, O 2.62, O 2.69, O 2.74, O 3.26, La 4.30", "guest's_Bader_charge_e": 0.95, "cell's_moment_μB": 0.0, "guest's_Hirshfeld_moment_μB": 0.03, "atoms_within_3.6_Å_of_the_guest_xyz": "O 2.09 -0.82 1.26; O -2.56 0.51 -0.29; O -0.08 1.62 -2.15; O -0.72 0.19 2.64; O 2.94 0.72 -1.23"}, "cell 3": {"from_its_crystal_eV": 0.1, "film's_bonds_changed": {"broken": {"La–O": 9}, "made": {"La–O": 10}}, "neighbours_Å": "O 2.43, O 2.54, O 2.59, O 2.80, O 2.80, O 3.07", "cell's_moment_μB": 0, "atoms_within_3.6_Å_of_the_guest_xyz": "O 0.07 2.42 0.15; O -2.46 0.52 -0.41; O 1.35 -1.43 1.69; O 0.46 0.07 -2.76; O -1.63 -1.01 2.04; O 0.32 -2.95 -0.78; La -2.07 -2.70 0.26"}}}, "+2": {"mean_from_its_crystal_eV": {"r²SCAN": -2.32, "r²SCAN+rVV10": -2.76, "PBEsol": -2.44}, "mean_from_the_free_atom_eV": {"r²SCAN": -4.33, "r²SCAN+rVV10": -4.96, "PBEsol": -4.55, "HSE06": -4.2, "DD-PBE0": -4.24}, "r²SCAN_lowest_sites": {"cell 1": {"from_its_crystal_eV": -2.51, "charge_correction_in_that_eV": 0.32, "film's_bonds_changed": {"broken": {"La–O": 22}, "made": {"La–O": 24}}, "neighbours_Å": "O 2.55, O 2.66, O 2.69, O 2.71, O 2.91, O 3.15", "guest's_Bader_charge_e": 1.54, "cell's_moment_μB": 0, "atoms_within_3.6_Å_of_the_guest_xyz": "O 0.66 -1.51 -1.95; O 1.48 -0.97 1.98; O -0.57 1.53 2.14; O -2.22 0.35 -1.52; O -2.05 -1.60 1.32; O 0.18 3.05 -0.79; O 3.00 0.75 -1.52"}, "cell 3": {"from_its_crystal_eV": -2.14, "charge_correction_in_that_eV": 0.36, "film's_bonds_changed": "none", "neighbours_Å": "O 2.43, O 2.60, O 2.60, O 2.74, O 2.98", "guest's_Bader_charge_e": 1.49, "cell's_moment_μB": 0, "atoms_within_3.6_Å_of_the_guest_xyz": "O 0.65 -1.57 1.73; O 1.74 1.88 0.47; O -1.65 2.01 -0.17; O -1.75 -1.57 -1.40; O 1.62 -0.84 -2.36; La 2.92 0.87 -1.40; La -2.50 0.70 -2.14; O -0.93 1.76 2.83; O -2.61 -0.77 2.18"}}}}, "charges_with_no_value": {"+1": "In r²SCAN much of the spin lies in the film, away from the guest, in most or all of the cells."}, "doubts": ["Some of these results are doubtful; see the notes after them."], "notes_on_the_results": {"doubts": ["At charge 0 in cell 3, in r²SCAN, r²SCAN+rVV10, PBEsol, HSE06 and DD-PBE0, an electron lies in the film, away from the guest."]}, "run_times": ["the guest's starting places, by geometry alone, 2 runs: 15 s each on 4 vCPUs (Intel Xeon).", "relaxations with a learned potential, and not DFT, 12 runs (106 atoms): 6 to 22 s each on one shared H100.", "relaxations at each charge, in r²SCAN at the searches' cutoff, in our DFT code, 2 runs (106 atoms): 1,383 to 1,387 s each on 8 vCPUs (AMD EPYC).", "relaxations at each charge, in r²SCAN at the searches' cutoff, in our DFT code, 5 runs (106 atoms): 98 to 327 s each on 4 vCPUs (AMD EPYC, AMD EPYC 9755).", "single points in r²SCAN, then r²SCAN+rVV10, then PBEsol, with the search for lower states, in our DFT code, 6 runs (105 to 106 atoms): 85 to 1,513 s each on 8 vCPUs (AMD EPYC, AMD EPYC 9755, Intel Xeon 6975P-C).", "single points in HSE06, then DD-PBE0, with the search for lower states, in our DFT code, 2 runs (105 atoms): 14 to 15 s each on one H200.", "relaxations of the film with the guest taken out, in r²SCAN at the searches' cutoff, in our DFT code, 2 runs (105 atoms): 433 to 565 s each on 4 vCPUs (AMD EPYC 9755).", "single points in r²SCAN, with the search for lower states, in our DFT code, 2 runs (105 atoms): 130 to 236 s each on 8 vCPUs (AMD EPYC 9755, Intel Xeon 6975P-C).", "single points in HSE06, then DD-PBE0, with the search for lower states, in our DFT code, 4 runs (106 atoms): 17 to 98 s each on one H100.", "the free atom in r²SCAN, in our DFT code (1 atoms): 441 s on 8 vCPUs (AMD EPYC).", "the free atom in r²SCAN+rVV10, in our DFT code (1 atoms): 303 s on 8 vCPUs (AMD EPYC).", "the free atom in PBEsol, in our DFT code (1 atoms): 15 s on 8 vCPUs (AMD EPYC).", "the free atom in HSE06, in our DFT code (1 atoms): 33 s on 8 vCPUs (AMD EPYC).", "the free atom in DD-PBE0, in our DFT code (1 atoms): 48 s on 8 vCPUs (AMD EPYC).", "the guest's own crystal, relaxed in r²SCAN, in our DFT code (1 atoms): 53 s on 8 vCPUs (AMD EPYC).", "the guest's own crystal, relaxed in r²SCAN+rVV10, in our DFT code (1 atoms): 241 s on 8 vCPUs (AMD EPYC).", "the guest's own crystal, relaxed in PBEsol, in our DFT code (1 atoms): 17 s on 8 vCPUs (AMD EPYC)."]}